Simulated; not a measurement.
{"formula": "CuGaTeSe", "space_group": "Cc", "property": "point defect", "of": {"defect": "N on Se's site"}, "method": {"name": "r²SCAN+rVV10 supercell at one k-point, searched from several starting structures in PBEsol, corrected for its size, and set against HSE06's band edges", "program": "VASP 6.6.1, with our DFT code for the band edges and the permittivity, and pydefect 0.10.1 for the correction", "known_error": "Twenty-four acceptors' levels were 0.26 eV from measured ones on average, and mostly too deep; formation energies were 0.5 eV off for Schottky and Frenkel pairs, nearly all in halides, and a like calculation of neutral oxygen vacancies was 0.8 eV off."}, "notes": ["Charges from +1 to −1 were calculated, in a supercell of 48 atoms whose images lie 10.8 Å apart. There, at one mean-value k-point, away from Γ, VASP relaxed eight defect structures with PBEsol, and then, with r²SCAN+rVV10, the best at each charge that the defect held. A relaxation stops, often at its first step in the second functional, once it is predicted to gain under 4 meV more in the first or 8 meV in the second, and that gain is counted. One that runs out of steps may have up to 50 meV left. The size correction (after Kumagai and Oba) uses a static permittivity of 12.4 to 13.5 by axis.", "N₂ is taken as no richer than at 1000 K and 1 bar, and all else is at 0 K.", "Only the nearest neighbours are listed, so longer bonds may be left out.", "The remaining notes are on the crystal's structure and ground state.", "r²SCAN+rVV10 puts Cu's and Ag's filled d levels too high, so such a compound's gap is typically 0.6 to 1.1 eV too narrow, and can close."], "values": {"host_band_gap_eV": 1.36, "stable_charges": [0, -1], "transition_levels": [{"charges": "0/-1", "above_valence_band_eV": 0.04, "below_conduction_band_eV": 1.32, "kind": "shallow acceptor"}], "formation_energy_with_fermi_level_at_valence_band_top_eV": {"0": 2.34, "-1": 2.38}, "formation_energy_with_fermi_level_in_mid_gap_eV": 1.7, "growth_for_these_energies": {"favours_the_defect": "most", "chemical_potentials_from_elements_at_0_K_eV": {"N": -1.03, "Se": -0.89}, "in_equilibrium_with": ["the phases into which the crystal would decompose, in its place", "N₂ gas at 1000 K and 1 bar", "solid CuGaSe₂ from the Materials Project", "solid Cu₅Ga (structure by analogy)", "solid GaSe from the Materials Project"]}}, "structure": {"cell": {"a": 8.189, "b": 8.187, "c": 7.026, "beta": 125.01}, "sites": [["Cu", "4a", 0, 0.138, 0], ["Ga", "4a", 0.0242, 0.3854, 0.4995], ["Te", "4a", 0.1337, 0.1195, 0.7503], ["Se", "4a", 0.1417, 0.3725, 0.2492]], "relaxed_in": "r²SCAN+rVV10", "starting_structure": "a calculated one from the Open Quantum Materials Database"}, "ground_state": {"method": "r²SCAN+rVV10", "program": "our DFT code", "energy_above_hull_meV_per_atom": 14, "magnetic_order": "none"}, "notes_on_the_results": {"notes": ["Aligned by the mean electrostatic potential, HSE06's valence-band top lies 0.47 eV below r²SCAN+rVV10's, and its conduction-band bottom 0.22 eV above r²SCAN+rVV10's, whose gap is 0.67 eV with the supercell's settings. These values leave out spin–orbit coupling, which narrows the ground state's gap by 0.08 eV. Unless it is said below, a deep level stays put while those edges move, so its depth changes by that edge's shift.", "The level (0/−1) is shallow: no deeper state of its hole was found by a search that began in PBEsol, and a hydrogen-like model with a calculated band mass of 0.41 free-electron masses binds it by roughly 0.035 eV.", "At a charge of −1, it has 2 Ga at 1.92 Å and 2 Cu at 1.97 Å, where Se had 2 Cu at 2.40 Å and 2 Ga at 2.45 Å.", "These energies put the crystal 14 meV per atom above its competing phases of other formulas, which is within the functional's error, so it is taken as level with them, which narrows the chemical potentials' range or fixes them."]}, "run_times": {"this_property": ["Our DFT code, r²SCAN single point, 2 runs (8 atoms): 7 s (60 k-points) and 16 s (200 k-points) on 4 vCPUs (AMD EPYC).", "Our DFT code, r²SCAN single point with band energies (8 atoms, 128 k-points, bands at 172 k-points): 19 s on 16 vCPUs (AMD EPYC).", "Our DFT code, r²SCAN single point with band energies (8 atoms, 128 k-points, bands at 5 k-points): 12 s on 4 vCPUs (AMD EPYC).", "Our DFT code, HSE06 single point with band energies (8 atoms, 75 k-points, bands at 2 k-points): 2.0 min on 16 vCPUs (AMD EPYC).", "Our DFT code, r²SCAN single point with band energies (8 atoms, 100 k-points, bands at 4 k-points): 14 s on 4 vCPUs (AMD EPYC).", "Our DFT code, r²SCAN DFPT Γ-point phonons, permittivity and Born charges with their ground state (8 atoms, 200 k-points, further k-points of its own for the field's response): 4.8 min on 16 vCPUs (AMD EPYC).", "pydefect, finite-size charge corrections, 7 runs: 2 to 3 s each on 4 vCPUs, summing to 15 s.", "Its runs, timed or not, include those on the perfect crystal, and any on an element, but not those behind its hull of competing phases."]}}